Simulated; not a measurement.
{"formula": "Ba7Br2Cl12", "space_group": "P-6", "property": "orbital make-up of the electronic states", "method": {"name": "r²SCAN+rVV10, with Löwdin's projections of the states", "program": "our DFT code", "known_error": "In our tests on 61 crystals, our DFT code and VASP agreed within 0.05 eV on a centre and 1 point on a share nine times in ten, but another choice of orbitals often changes a share by 10 to 60% of itself, and typically moves a centre by 0.1 eV, or by 0.3 for an early metal's d and 0.7 for a metal's p."}, "notes": ["Our DFT code projects the states on free atoms' orbitals, made orthogonal by Löwdin's method, and our own script averages over energy, so counts and shares are approximate.", "A shell's centre is the mean energy of the middle 80% of its filled states, over all its element's atoms, and its marks are the means around their 10% and 90% points. Its count includes its share of the bonds, so a formally empty shell has one too.", "Energies are from the valence-band top, and states are counted down to −17 eV. A shell may have gaps between its marks, so its centre is a mean and needn't be a level. Weight in a distant band can pull a mark far out, and the centre too.", "The shares of the highest filled and the lowest empty state are means over any states that are degenerate with them. Those within 0.3 eV can differ, since a flatter band nearby can outweigh that state.", "The rest of the states lies in shells that aren't named, such as most elements' outer s, or in no orbital, as between the atoms. Most metals' empty p shells aren't projected on, so their neighbours' counts and shares take in part of that weight.", "The empty d shell of Ba is projected on for the shares, and not for the counts.", "The d shell of Ba is wide enough to take in part of the neighbours' states, so its weight in the filled states can be too high.", "These states are calculated without spin–orbit coupling, which would split Ba 5p and Br 4p.", "The remaining notes are on the crystal's structure and ground state.", "The gap of a halide in r²SCAN+rVV10 is typically 25 to 35% too narrow, by our tests."], "values": {"filled_shells": {"Ba 5p": {"electrons_per_atom": 6.0, "centre_eV": -10.56, "lower_mark_eV": -10.9, "upper_mark_eV": -10.2}, "Br 4p": {"electrons_per_atom": 5.8, "centre_eV": -0.41, "lower_mark_eV": -1.3, "upper_mark_eV": -0.1}, "Cl 3p": {"electrons_per_atom": 5.8, "centre_eV": -1.22, "lower_mark_eV": -2.1, "upper_mark_eV": -0.4}}, "shares_within_0.3_eV_of_the_valence_band_top_percent": {"Cl 3p": 50, "Br 4p": 47, "Ba 5d": 2, "the rest": 2}, "shares_within_0.3_eV_of_the_conduction_band_bottom_percent": {"Ba 5d": 82, "Cl 3p": 2, "the rest": 16}, "shares_of_the_highest_filled_state_percent": {"Cl 3p": 51, "Br 4p": 47, "the rest": 2}, "shares_of_the_lowest_empty_state_percent": {"Ba 5d": 81, "Cl 3p": 1, "the rest": 18}}, "structure": {"cell": {"a": 12.467, "c": 4.704}, "sites": [["Ba", "1a", 0, 0, 0], ["Ba", "3j", 0.4161, 0.1241, 0], ["Ba", "3k", 0.1272, 0.7118, 0.5], ["Br", "1c", "1/3", "2/3", 0], ["Br", "1f", "2/3", "1/3", 0.5], ["Cl", "3j", 0.1165, 0.2785, 0], ["Cl", "3j", 0.4335, 0.3753, 0], ["Cl", "3k", 0.0487, 0.437, 0.5], ["Cl", "3k", 0.2217, 0.127, 0.5]], "relaxed_in": "r²SCAN+rVV10", "starting_structure": "a calculated one from the Alexandria database"}, "ground_state": {"method": "r²SCAN+rVV10", "program": "our DFT code", "energy_above_hull_meV_per_atom": 28, "magnetic_order": "none"}, "notes_on_the_results": {"notes": ["The highest energy at which Ba 5p holds most of the states is −10.00 eV, and the next band begins 7.55 eV above that."]}, "run_times": {"this_property": ["Our DFT code, r²SCAN+rVV10 single point with density of states, 2 runs (21 atoms, 54 k-points, 432-point k-mesh for the density of states): 50 s to 2.5 min each on 16 vCPUs.", "Of these, the runs added for the analysis of the shells (methods run: r²SCAN+rVV10) used 40 vCPU-minutes.", "Of these, the runs added for the analysis of the band edges (methods run: r²SCAN+rVV10) used 13 vCPU-minutes.", "A calculation may also rest on runs that weren't added for it."]}}